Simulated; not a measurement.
{"formula": "Ca2MnAl2Si3O13", "space_group": "P2_1/m", "property": "refractive index and optical absorption", "method": {"name": "r²SCAN+U by independent particles, moved to HSE06's gap, without excitons, local fields, phonons or spin–orbit coupling", "program": "dft", "known_error": "We have no test on magnets, and in our tests on 54 other crystals with direct gaps over 1.2 eV, it missed the refractive index measured below the gap by 3% on average."}, "notes": ["HSE06 can hold up moments and open a false gap in a compound that is really a metal, as many with one d electron or a mixed valence are.", "The onsets share the error of HSE06's gap. In our tests on 44 magnetic insulators of 3d metals, HSE06 missed the measured gap, mostly an edge of absorption, by 0.7 eV on average, and was usually too wide.", "Coordinates of k are in the reciprocal axes of the conventional cell.", "The remaining notes are on the crystal's structure and ground state.", "In our tests on oxides, the gap in r²SCAN with a U missed measured ones by 0.5 eV on average, and was about as often too wide as too narrow.", "r²SCAN+U can choose the wrong magnetic order, or give one to a crystal that really has none."], "caution": "Some of these results are doubtful; see the notes after them.", "structure": {"cell": {"a": 8.879, "b": 5.729, "c": 10.079, "beta": 111.6}, "sites": [["Ca", "2e", 0.2203, 0.25, 0.5882], ["Ca", "2e", 0.5842, 0.25, 0.8382], ["Mn", "2a", 0, 0, 0], ["Al", "2d", 0.5, 0, 0.5], ["Al", "2e", 0.9769, 0.25, 0.2806], ["Si", "2e", 0.3027, 0.25, 0.981], ["Si", "2e", 0.6014, 0.25, 0.2652], ["Si", "2e", 0.8669, 0.25, 0.675], ["O", "2e", 0.028, 0.25, 0.1268], ["O", "2e", 0.3114, 0.25, 0.8282], ["O", "2e", 0.3699, 0.25, 0.4459], ["O", "2e", 0.4936, 0.25, 0.0919], ["O", "2e", 0.6723, 0.25, 0.6168], ["O", "2e", 0.7884, 0.25, 0.2864], ["O", "2e", 0.9428, 0.25, 0.8588], ["O", "4f", 0.0589, 0.5158, 0.3696], ["O", "4f", 0.2182, 0.0187, 0.0202], ["O", "4f", 0.4401, 0.5185, 0.6645]], "relaxed_in": "r²SCAN+U (U = 1.7 eV on Mn)", "starting_structure": "a calculated one from the Alexandria database"}, "values": {"refractive_index_at_long_wavelengths": 1.81, "electronic_permittivity": 3.29, "refractive_index_at_589_nm": 1.86, "refractive_index_at_589_nm_by_polarisation": {"along b": 1.83, "at 7° from c": 1.85, "nearly perpendicular to the bc plane": 1.9}, "birefringence_at_long_wavelengths": 0.043, "birefringence_at_589_nm": 0.067, "abbe_number": null, "onset_of_direct_absorption_at_1_per_μm_eV": 1.5, "onset_above_band_gap_eV": 0.03, "onset_of_direct_absorption_at_10_per_μm_eV": 4.33, "direct_absorption_at_589_nm_per_μm": 0.15, "efficiency_of_an_ideal_solar_cell_0.5_μm_thick_by_direct_absorption_percent": 14.2}, "ground_state": {"method": "r²SCAN+U", "program": "dft", "energy_above_hull_meV_per_atom": 67, "magnetic_order": "ferromagnetic", "kind_of_order_is_decided_in_this_method": false}, "notes_on_the_results": {"notes": ["Every transition is moved up by 1.16 eV, which makes the least direct gap 1.50 eV, as in HSE06. The band gap in HSE06 is 1.47 eV, and without phonons nothing is absorbed between the two.", "The transition across r²SCAN+U's least direct gap, at a point near k = (0.22, 0.33, −0.56), is forbidden or nearly so: its Kane energy 2|p|²/m is under 0.01 eV. No transition at that point up to 3.0 eV higher has a mean Kane energy of 1 eV.", "Some polarisation reaches 1 per μm at 1.50 eV, and each has done so by 3.12 eV. But they don't all reach it at once until 3.59 eV.", "Up to 9 eV, the mean ε₂, smoothed by 0.1 eV, has peaks of 0.29 at 2.4 eV, 1.7 at 5.0 eV, 1.4 at 5.9 eV and 1.5 at 6.4 eV.", "Light of 589 nm lies above the direct gap, so the index there is the real part of a complex one, which we haven't tested and which can change fast with the wavelength. The mean index doesn't rise from 656 nm to 486, where it is 1.82 and 1.82, so it has no Abbe number.", "Sunlight (AM1.5G) offers 29.9 mA/cm² above the band gap of 1.47 eV, of which a film 500 nm thick on a mirror, with no reflection at its front, absorbs 13.3. With only the radiative loss of a perfect absorber with that gap, a film's efficiency would be 14.2%. That is as uncertain as the absorption near the edge.", "The shift exceeds the gap that it corrects, so the strength of the absorption near the edge is uncertain. Where that absorption is strong, the index is uncertain too, even at long wavelengths. In a magnet one shift for all transitions is crude, and those within an ion's own shell, which colour many such crystals, are missing.", "The remaining notes are on the crystal's structure and ground state.", "The magnetic order is undecided, since the lowest states are too close to rank with confidence."]}, "run_times": {"this_property": ["HSE06 single point with band energies (42 atoms, 18 k-points, bands at 10 k-points, spin-polarised): 88 s on 16 vCPUs (AMD EPYC).", "r²SCAN+U single point with independent-particle optics (42 atoms, 96 k-points, 274 bands, k·p interpolation between the k-points, spin-polarised): 3.2 min on 16 vCPUs (AMD EPYC).", "r²SCAN+U single point with independent-particle optics (42 atoms, 96 k-points, 1 k-point for the optics, 77 empty bands, spin-polarised): 1.9 min on 16 vCPUs (AMD EPYC).", "Together these used 1.7 vCPU-hours."]}}